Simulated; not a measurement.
{"formula": "TiCu2P2", "space_group": "P6_3/mmc", "property": "relaxed structure and formation energy", "method": {"name": "r²SCAN", "program": "dft", "known_error": "On compounds other than oxides and halides in our tests, it missed measured formation enthalpies by 0.06 eV per atom and volumes by 1.6% on average. Its competing phases and elements may have used any of our builds. Put on one zero, their energies agreed within 0.13 meV per atom in nine of ten, but about one magnetic run in fifty ended in another state."}, "notes": ["A learned potential took the relaxation's first steps, and DFT finished it. No distortion of lower symmetry was looked for, except any that an order of spins or orbitals brings, so the crystal may be unstable against one.", "The hull is built from a list of measured and predicted phases of these elements, in the same method. Most of those were relaxed by a learned potential and then loosely by DFT, which in a few left the potential's cell as it was.", "In our tests the cohesive energies of 22 transition metals missed by 0.4 eV per atom on average, and a compound carries its elements' errors in proportion.", "The states at the Fermi level are averaged over about 0.1 eV.", "The formation energy is relative to ω-Ti (lower in r²SCAN than its usual form), fcc Cu and black P (measured enthalpies usually start from red P or else from white P, which lies higher)."], "caution": "Some of these results are doubtful; see the notes after them.", "structure": {"cell": {"a": 3.72, "c": 11.963}, "sites": [["Ti", "2b", 0, 0, 0.25], ["Cu", "4f", "1/3", "2/3", 0.0698], ["P", "4f", "1/3", "2/3", 0.6294]], "relaxed_in": "r²SCAN", "before_relaxation": {"source": "a calculated one from the Open Quantum Materials Database", "space_group": "P6_3/mmc", "cell": {"a": 3.745, "c": 11.833}, "sites": [["Ti", "2b", 0, 0, 0.25], ["Cu", "4f", "1/3", "2/3", 0.0721], ["P", "4f", "1/3", "2/3", 0.6304]]}}, "values": {"formation_energy_eV_per_atom": -0.537, "energy_above_hull_meV_per_atom": 67, "cohesive_energy_eV_per_atom": 4.39, "band_gap_eV": 0.0, "states_at_fermi_level_per_eV_per_atom": 0.38, "unenhanced_sommerfeld_coefficient_mJ_per_K2_per_mol_of_atoms": 0.9, "density_g_per_cm3": 5.49, "volume_Å3_per_atom": 14.34, "magnetic_order": "antiferromagnetic", "kind_of_order_is_decided_in_this_method": false, "net_moment_μB_per_formula_unit": 0.0, "dimensions_of_bonding": 3, "is_polar": false, "nearest_neighbours_Å": {"Cu–P": 2.26, "Ti–P": 2.59}, "neighbours": {"Ti": "6 P at 2.59 Å and 6 Cu at 3.04 Å [distorted TiP₆ trigonal prism]", "Cu": "4 P (3 at 2.26 and 1 at 2.38 Å), 3 Cu at 2.72 Å and 3 Ti at 3.04 Å [CuP₄ tetrahedron]", "P": "4 Cu (3 at 2.26 and 1 at 2.38 Å) and 3 Ti at 2.59 Å"}, "shortest_distances_of_other_pairs_Å": {"Ti–Ti": 3.72}, "lowest_mixture_of_other_formulas": [{"formula": "Cu2P", "space_group": "Fm-3m", "share_of_atoms": 0.6, "formation_energy_eV_per_atom": -0.123, "structure_is_from": "Alexandria"}, {"formula": "TiP", "space_group": "P6_3/mmc", "share_of_atoms": 0.4, "formation_energy_eV_per_atom": -1.314, "structure_is_from": "the Materials Project"}], "energy_above_that_mixture_meV_per_atom": 62}, "notes_on_the_results": {"notes": ["Through its 6 P, Ti shares edges with 6 Ti and 6 Cu, and corners with 12 Cu. Through its 4 P, Cu shares edges with 3 Ti and 3 Cu, and corners with 6 Ti and 6 Cu (Cu–P–Cu 111°).", "The crystal lies 67 meV per atom above another structure of this formula, one built by analogy with a form of HfCu₂P₂, in space group P-3m1. That structure has a formation energy of −0.604 eV per atom and 14.2 Å³ per atom, and is listed with 5 atoms in its primitive cell. On its own mesh of k-points, that structure's gap is zero in r²SCAN.", "The magnetic order is undecided, since the lowest states are too close to rank with confidence. DFT often gives a metal weak moments that the real one lacks, so this one's may not be real."]}, "run_times": {"relaxation_and_ground_state": ["The learned potential PET-MAD, first guess at the structure, which DFT may not use (10 atoms): 12 s on 4 vCPUs (AMD EPYC).", "r²SCAN single point, 6 runs (10 atoms): from 4 s (300 k-points, light settings) to 23 s (400 k-points, spin-polarised, light settings) on 4 vCPUs, summing to 73 s.", "r²SCAN single point, 6 runs (spin-polarised): from 11 s to 43 s (both of those: 10 atoms, 1,014 k-points) on 16 vCPUs, summing to 2.0 min.", "r²SCAN relaxation, 5 runs (spin-polarised): from 12 s (10 atoms, 300 k-points, 6 steps) to 81 s (20 atoms, 507 k-points, 4 steps) on 16 vCPUs (Intel Xeon), summing to 2.9 min.", "r²SCAN single point, 4 runs (spin-polarised, light settings): from 76 s (20 atoms, 150 k-points) to 3.0 min (20 atoms, 200 k-points) on 16 vCPUs, summing to 7.6 min.", "r²SCAN single point with band energies (20 atoms, 507 k-points, bands at 109 k-points, spin-polarised): 78 s on 16 vCPUs (Intel Xeon).", "Together these used 3.8 vCPU-hours."]}}